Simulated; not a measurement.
{"material": "amorphous Hf₀.₅Nb₀.₅O₁.₃₇N₀.₅₉ on GaN", "family": "amorphous insulators on GaN and silicon carbide", "design": {"channel": "GaN", "host": "Nb", "guest": "Hf", "share": 0.5, "nitrogen": 0.3}, "what": "one cell of amorphous Hf₀.₅Nb₀.₅O₁.₃₇N₀.₅₉", "formula": "Hf17Nb17N19O48", "method": "Quenched from the melt with the learned potential PET-MAD, which also gave the vibrations, and relaxed with its cell in r²SCAN (our DFT code). The gap with vibrations is from one snapshot, so its difference from the gap at rest is noisy. A gap is at Γ. It passes over one filled level for every 20 anions, and up to as many empty ones that are spread over fewer than ten atoms. The optical permittivity is from r²SCAN in VASP.", "check_against_measurements": {"summary": "Barriers for holes were compared with 18 photoemission values from three groups, mostly of simple oxides on GaN. A change of insulator within one group's values was 0.63 eV off, against 1.03 eV for predicting no change, but among the metal oxides alone it was hardly better than predicting no change. Barriers for electrons failed the same check (1.6 eV off, no better than no change), and oxynitrides, the interface's own dipole and the other properties are unchecked.", "properties": {"barrier for holes": {"bar": "missed, with an error in a change of 0.63 eV, where 0.5 was allowed and predicting no change gives 1.03", "least_change_taken_as_resolved": "0.65 eV"}}, "failed": {"barrier for electrons": "an error in a change of 1.63 eV, against a bar of 0.50 and 1.60 for predicting no change"}}, "known_limit": "Against 12 measured cases on GaN and SiC, ten of this method's conduction edges were within about 0.8 eV, as often high as low. MgO's was about 3 eV too low, and that of an oxide of Al and Ti 1.5 eV too high. So a change in the barrier for electrons between insulators was no better than predicting none.", "caveats": ["By our own rule, a cell is partly crystallised if its cations' strongest Bragg peak is over half a perfect crystal's. Glassy ones have 0.15 to 0.4 of it, and some lie between.", "The hybrid's gaps of these glasses can miss those of real films by about 2 eV either way. Silica's is 9.9 eV against a measured 8.9 (Afanas'ev and Stesmans, 2000), and MgO's barriers on GaN are 2.3 eV for holes and 0.1 for electrons, against a measured 1.2 and 2.8 (Supardan and colleagues, 2019)."], "quench_ps": 14.1, "partly_crystallised": false, "gap_ev": {"r2scan": 2.258, "hse06": 3.026, "dielectric_dependent_pbe0": 3.314, "dielectric_dependent_pbe0_with_vibrations": 3.687}, "cations": {"Hf": {"anions_around": 6.353, "median_bond_angstrom": 2.12}, "Nb": {"anions_around": 5.471, "median_bond_angstrom": 1.993}}, "largest_force_left_ev_angstrom": 0.047, "structure_from_learned_potential": {"lattice_angstrom": [[11.188, 0.0, 0.0], [0.0, 11.188, 0.0], [0.0, 0.0, 11.188]], "sites_fractional": [["O", 0.6199, 0.1711, 0.2018], ["Hf", 0.3657, 0.3294, 0.0077], ["Hf", 0.5603, 0.3012, 0.4913], ["O", 0.4791, 0.9812, 0.7894], ["Hf", 0.7197, 0.9951, 0.3946], ["N", 0.2047, 0.2613, 0.3513], ["O", 0.7375, 0.9324, 0.2236], ["Hf", 0.8817, 0.4477, 0.4781], ["O", 0.549, 0.6566, 0.4768], ["O", 0.7385, 0.8838, 0.5276], ["Nb", 0.4652, 0.1436, 0.7254], ["N", 0.5024, 0.5805, 0.945], ["O", 0.9273, 0.5382, 0.3286], ["O", 0.1389, 0.8414, 0.1473], ["O", 0.8926, 0.6152, 0.7398], ["Nb", 0.3378, 0.3667, 0.2923], ["O", 0.3236, 0.6786, 0.4822], ["O", 0.6641, 0.7387, 0.7595], ["Nb", 0.3605, 0.8727, 0.697], ["O", 0.4001, 0.2625, 0.5951], ["N", 0.9393, 0.409, 0.9837], ["Hf", 0.141, 0.9295, 0.3112], ["N", 0.0886, 0.3838, 0.7629], ["O", 0.707, 0.495, 0.8542], ["N", 0.6096, 0.0444, 0.9644], ["O", 0.4478, 0.8526, 0.5598], ["O", 0.1755, 0.2158, 0.6188], ["O", 0.4037, 0.9848, 0.0983], ["O", 0.3573, 0.05, 0.625], ["O", 0.0671, 0.0637, 0.2108], ["Nb", 0.9258, 0.4757, 0.1349], ["Nb", 0.1863, 0.6888, 0.1815], ["Nb", 0.3175, 0.6308, 0.8683], ["N", 0.1953, 0.8829, 0.6778], ["O", 0.9905, 0.1743, 0.8276], ["O", 0.368, 0.2336, 0.164], ["O", 0.5483, 0.965, 0.3511], ["Nb", 0.7105, 0.3508, 0.7502], ["O", 0.6677, 0.1678, 0.4341], ["Hf", 0.4611, 0.6528, 0.1318], ["O", 0.1875, 0.283, 0.9999], ["O", 0.9567, 0.3168, 0.2276], ["N", 0.0415, 0.5414, 0.5508], ["N", 0.3171, 0.9812, 0.3513], ["Nb", 0.0467, 0.3023, 0.9144], ["Hf", 0.6561, 0.4691, 0.0339], ["N", 0.9696, 0.7959, 0.5441], ["O", 0.7858, 0.7118, 0.2956], ["Nb", 0.0379, 0.5499, 0.7196], ["Hf", 0.9017, 0.9907, 0.1622], ["O", 0.9559, 0.0623, 0.6167], ["Nb", 0.1843, 0.5865, 0.4485], ["Nb", 0.4397, 0.5616, 0.5727], ["O", 0.4329, 0.2102, 0.3819], ["Hf", 0.4506, 0.0813, 0.2441], ["O", 0.566, 0.7366, 0.2675], ["O", 0.8338, 0.1302, 0.0749], ["Nb", 0.5776, 0.6027, 0.7931], ["Nb", 0.024, 0.9132, 0.6531], ["O", 0.3108, 0.4563, 0.8631], ["N", 0.7405, 0.2559, 0.8722], ["N", 0.5615, 0.4694, 0.6588], ["N", 0.3372, 0.724, 0.2497], ["Nb", 0.6798, 0.1774, 0.0219], ["Hf", 0.734, 0.7752, 0.1311], ["O", 0.7966, 0.5901, 0.0888], ["O", 0.1627, 0.6404, 0.7959], ["Hf", 0.6629, 0.593, 0.3572], ["O", 0.8545, 0.3653, 0.6603], ["Nb", 0.9372, 0.7214, 0.3909], ["Hf", 0.762, 0.2574, 0.2878], ["O", 0.4505, 0.436, 0.413], ["Hf", 0.2738, 0.3415, 0.7106], ["Hf", 0.2792, 0.1292, 0.4754], ["Hf", 0.9984, 0.2296, 0.6457], ["N", 0.9597, 0.2813, 0.4661], ["N", 0.5687, 0.7894, 0.039], ["N", 0.4179, 0.6605, 0.716], ["O", 0.5505, 0.3204, 0.0082], ["Hf", 0.8036, 0.761, 0.6434], ["O", 0.8713, 0.8511, 0.0583], ["N", 0.1119, 0.7191, 0.3517], ["Nb", 0.4885, 0.9195, 0.9709], ["N", 0.22, 0.4918, 0.3218], ["N", 0.3785, 0.2299, 0.8321], ["O", 0.0623, 0.5712, 0.1288], ["O", 0.2826, 0.4803, 0.594], ["Hf", 0.4396, 0.8146, 0.383], ["O", 0.3671, 0.4578, 0.1405], ["O", 0.8584, 0.1046, 0.3187], ["O", 0.95, 0.877, 0.316], ["O", 0.5879, 0.5335, 0.19], ["O", 0.2878, 0.6565, 0.0326], ["O", 0.3657, 0.8134, 0.8753], ["O", 0.6111, 0.2268, 0.6631], ["Nb", 0.0453, 0.2076, 0.3332], ["O", 0.799, 0.6264, 0.5048], ["O", 0.7532, 0.3619, 0.1382], ["N", 0.7076, 0.4038, 0.4054], ["O", 0.9096, 0.8596, 0.7587], ["O", 0.1087, 0.0616, 0.4383]]}, "structure_after_r2scan": {"lattice_angstrom": [[11.315, -0.216, -0.181], [-0.216, 11.152, 0.195], [-0.181, 0.195, 11.205]], "sites_fractional": [["O", 0.6172, 0.1709, 0.2059], ["Hf", 0.3657, 0.3277, 0.0081], ["Hf", 0.5613, 0.2965, 0.4875], ["O", 0.48, 0.9857, 0.793], ["Hf", 0.7099, 0.9927, 0.3953], ["N", 0.1995, 0.2574, 0.3569], ["O", 0.7341, 0.9254, 0.2309], ["Hf", 0.8837, 0.4429, 0.4801], ["O", 0.5479, 0.6586, 0.4807], ["O", 0.7366, 0.8753, 0.5235], ["Nb", 0.472, 0.1518, 0.7307], ["N", 0.5005, 0.5813, 0.947], ["O", 0.9361, 0.5337, 0.3294], ["O", 0.1485, 0.8579, 0.1423], ["O", 0.8995, 0.6059, 0.7341], ["Nb", 0.3358, 0.3662, 0.2937], ["O", 0.3249, 0.6718, 0.4804], ["O", 0.6758, 0.737, 0.7514], ["Nb", 0.3623, 0.8795, 0.6924], ["O", 0.402, 0.2672, 0.6], ["N", 0.9525, 0.4129, 0.9904], ["Hf", 0.1372, 0.9309, 0.3111], ["N", 0.0918, 0.3819, 0.7624], ["O", 0.7047, 0.5017, 0.8605], ["N", 0.6082, 0.0461, 0.9704], ["O", 0.4431, 0.8527, 0.5583], ["O", 0.1726, 0.2082, 0.6291], ["O", 0.4013, 0.9867, 0.0976], ["O", 0.3669, 0.0541, 0.6253], ["O", 0.0569, 0.0701, 0.218], ["Nb", 0.9236, 0.4826, 0.1331], ["Nb", 0.1874, 0.7033, 0.1716], ["Nb", 0.3269, 0.6271, 0.871], ["N", 0.1993, 0.8844, 0.6649], ["O", 0.9756, 0.1788, 0.8354], ["O", 0.359, 0.2331, 0.1684], ["O", 0.5399, 0.9603, 0.3475], ["Nb", 0.7153, 0.3647, 0.7509], ["O", 0.6646, 0.1644, 0.4366], ["Hf", 0.458, 0.6493, 0.1348], ["O", 0.1907, 0.272, 0.994], ["O", 0.9549, 0.3171, 0.233], ["N", 0.0472, 0.5455, 0.547], ["N", 0.3088, 0.9908, 0.3509], ["Nb", 0.0477, 0.3033, 0.916], ["Hf", 0.6523, 0.474, 0.0375], ["N", 0.9699, 0.7988, 0.5268], ["O", 0.7861, 0.6977, 0.2905], ["Nb", 0.0453, 0.5485, 0.7169], ["Hf", 0.8909, 0.9963, 0.1658], ["O", 0.9511, 0.0625, 0.6209], ["Nb", 0.1835, 0.5829, 0.4393], ["Nb", 0.4382, 0.5579, 0.5758], ["O", 0.4292, 0.2095, 0.3853], ["Hf", 0.4383, 0.0806, 0.2467], ["O", 0.5662, 0.7318, 0.272], ["O", 0.8267, 0.1435, 0.0858], ["Nb", 0.5794, 0.6072, 0.7928], ["Nb", 0.0326, 0.9171, 0.6325], ["O", 0.3105, 0.4507, 0.8638], ["N", 0.7287, 0.2644, 0.8752], ["N", 0.5661, 0.4768, 0.665], ["N", 0.3404, 0.726, 0.2459], ["Nb", 0.6741, 0.1827, 0.0274], ["Hf", 0.7276, 0.7749, 0.1313], ["O", 0.7982, 0.5938, 0.0795], ["O", 0.1732, 0.637, 0.7902], ["Hf", 0.6585, 0.5892, 0.3646], ["O", 0.8582, 0.365, 0.6612], ["Nb", 0.9412, 0.7144, 0.3818], ["Hf", 0.76, 0.2557, 0.2897], ["O", 0.4583, 0.4381, 0.4091], ["Hf", 0.2747, 0.3348, 0.7128], ["Hf", 0.2747, 0.1242, 0.4785], ["Hf", 0.9965, 0.2271, 0.6528], ["N", 0.9619, 0.2806, 0.4716], ["N", 0.5618, 0.7917, 0.042], ["N", 0.4217, 0.6545, 0.7158], ["O", 0.5477, 0.3204, 0.0171], ["Hf", 0.8146, 0.7542, 0.6378], ["O", 0.854, 0.8656, 0.0548], ["N", 0.1179, 0.7213, 0.3446], ["Nb", 0.4828, 0.9226, 0.974], ["N", 0.2237, 0.4883, 0.3165], ["N", 0.3857, 0.2289, 0.8366], ["O", 0.0545, 0.5911, 0.13], ["O", 0.2837, 0.4717, 0.5891], ["Hf", 0.4448, 0.801, 0.3844], ["O", 0.3724, 0.4566, 0.1412], ["O", 0.8531, 0.1009, 0.3265], ["O", 0.9524, 0.8659, 0.296], ["O", 0.5936, 0.5386, 0.1897], ["O", 0.2858, 0.6528, 0.0318], ["O", 0.3671, 0.8109, 0.8692], ["O", 0.615, 0.2391, 0.6614], ["Nb", 0.0383, 0.2078, 0.339], ["O", 0.8013, 0.6183, 0.5017], ["O", 0.7542, 0.3675, 0.1405], ["N", 0.7094, 0.4008, 0.4034], ["O", 0.9292, 0.8506, 0.7435], ["O", 0.1056, 0.0461, 0.45]]}, "run_times": ["r²SCAN and HSE06 on the channel's crystal in our DFT code (4 atoms): 11 s on 16 vCPUs (Intel Xeon).", "melt, quench and vibrations of the glass with PET-MAD, 6 runs (101 atoms): 1,695 to 5,231 s each on 4 vCPUs (AMD EPYC).", "r²SCAN relaxation of the glass in our DFT code, 6 runs (101 atoms): 303 to 1,516 s each on 16 vCPUs (Intel Xeon).", "levels of the glass in our DFT code, once with HSE06 and twice with dielectric-dependent PBE0, 6 runs (101 atoms): 376 to 918 s each on 16 vCPUs (Intel Xeon).", "melt and quench of the insulator on the channel with PET-MAD, 10 runs (282 atoms): 659 to 2,137 s each on 16 vCPUs (AMD EPYC, Intel Xeon).", "r²SCAN relaxation of the stack in our DFT code, 10 runs (372 atoms): 440 to 1,296 s each on 16 vCPUs (Intel Xeon)."]}